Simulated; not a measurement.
{"formula": "SiC", "space_group": "P6_3mc", "property": "a dopant's or impurity's charge states, levels and formation energy", "of": {"defect": "Ir on C's site", "site": ["C", "2a", 0, 0, 0.1874]}, "series": ["Guests on C's site in SiC (P6_3mc)", "Ir on C's site in different crystals"], "results": {"r²SCAN": {"method": {"name": "r²SCAN supercell at one k-point, searched from several starting structures in PBEsol, corrected for its size, and set against HSE06's band edges, with the energies of the states that are stable or nearly so from a larger supercell of 184 atoms", "program": "VASP 6.6.1 for the supercells and the alignment of the band edges, and our DFT code for the host's permittivities, gap in HSE06 and competing phases, with our own scripts for the search, the relaxations and the size correction", "known_error": "As it's run here, against 33 measured levels of 4d and 5d metals on a site (21 in Si or Ge), this method was 0.18 eV off on average, or 14% of the gap (35% at worst), and mostly too high, where guessing mid-gap is 26% off. Any that it didn't find in the gap (5) count as at its edge. That passed our mark. The tests of the method as it's run here weren't blind: the calculation, and our rules for which values count, were refined after results on those cases had been seen, though nothing was fitted to them. Formation energies were checked only for 8 interstitial 3d metals in Si, and were 0.43 eV (16%) from measured ones on average, and mostly too low.", "formation_energies": "They are VASP's, all lowered by 0.09 eV, which is our DFT code's difference from it on single points at a charge of +1, each with its own elements. That is because VASP's PAW files here are lighter."}, "values": {"host_band_gap_in_HSE06_eV": 3.14, "stable_charges": null, "transition_levels": [{"charges": "+1/0", "above_valence_band_eV": null, "below_conduction_band_eV": null}, {"charges": "0/-1", "above_valence_band_eV": null, "below_conduction_band_eV": null}], "formation_energy_with_fermi_level_at_valence_band_top_eV": {"+1": 3.12, "0": null, "-1": 8.46}, "formation_energy_with_fermi_level_in_mid_gap_eV": null, "growth_for_these_energies": {"favours_the_defect": "most", "chemical_potentials_from_elements_at_0_K_eV": {"Ir": -0.87, "C": 0.0}, "in_equilibrium_with": ["elemental C", "solid Ir₄Si₅ from the Materials Project"]}, "unpaired_electrons": {"+1": 0, "0": 1, "-1": 0}}, "bader_charges": {"method": "Bader's partition of r²SCAN's density in our DFT code, on VASP's structures and spins, in units of e. They are usually much smaller than formal charges.", "by_the_cell's_charge": {"+1": {"guest": -2.29, "atom_that_it_replaces": -2.89, "nearest_neighbours": [{"element": "Si", "count": 4, "mean_charge": 2.81, "in_the_perfect_crystal": 2.89}]}, "−1": {"guest": -2.26, "atom_that_it_replaces": -2.89, "nearest_neighbours": [{"element": "Si", "count": 4, "mean_charge": 2.52, "in_the_perfect_crystal": 2.89}]}}}, "second_code": {"method": "Our DFT code repeated the stable states in r²SCAN as single points on VASP's structures and spins, with its own PAW files and its own energies of the elements. It then searched each for a lower electronic state, with the spin free and the atoms held. The structures, the band edges, any change in a larger supercell and any hydrogen-like estimate are taken from the first calculation, so those aren't checked. For a localised carrier only the closed shell at its structure was repeated, since its energy is taken from that.", "search_by_charge": {"+1": "It found no state more than 0.05 eV lower.", "−1": "It found no state more than 0.05 eV lower."}}}, "HSE06": {"method": {"name": "HSE06 supercell at one k-point, with the atoms relaxed from where r²SCAN left them after a search in PBEsol, and corrected for its size, with r²SCAN's changes of energy in a larger supercell of 184 atoms", "program": "Our DFT code, after the semilocal runs in VASP 6.6.1, with our own scripts for the search, the relaxations and the size correction", "known_error": "As it's run here, against 33 measured levels of 4d and 5d metals on a site (21 in Si or Ge), this method was 0.12 eV off on average, or 10% of the gap (32% at worst), and mostly too high, where guessing mid-gap is 26% off. Any that it didn't find in the gap (6) count as at its edge. That passed our mark. The tests of the method as it's run here weren't blind: the calculation, and our rules for which values count, were refined after results on those cases had been seen, though nothing was fitted to them."}, "values": {"host_band_gap_eV": 3.14, "stable_charges": [1, 0, -1], "transition_levels": [{"charges": "+1/0", "above_valence_band_eV": 2.53, "below_conduction_band_eV": 0.61}, {"charges": "0/-1", "above_valence_band_eV": 2.53, "below_conduction_band_eV": 0.6}]}}, "DD-RSH-CAM": {"method": {"name": "DD-RSH-CAM supercell at one k-point, with the atoms relaxed from where r²SCAN left them after a search in PBEsol, and corrected for its size, with r²SCAN's changes of energy in a larger supercell of 184 atoms", "program": "Our DFT code, after the semilocal runs in VASP 6.6.1, with our own scripts for the search, the relaxations and the size correction", "known_error": "As it's run here, against 31 measured levels of 4d and 5d metals on a site (21 in Si or Ge), this method was 0.17 eV off on average, or 13% of the gap (32% at worst), and mostly too high, where guessing mid-gap is 25% off. Any that it didn't find in the gap (6) count as at its edge. That passed our mark. It gave no value for 2 more. The tests of the method as it's run here weren't blind: the calculation, and our rules for which values count, were refined after results on those cases had been seen, though nothing was fitted to them."}, "values": {"host_band_gap_eV": 3.34, "stable_charges": [1, -1], "further_charges_may_be_stable": true, "transition_levels": [{"charges": "+1/-1", "above_valence_band_eV": 2.69, "below_conduction_band_eV": 0.65}]}}}, "formation_energy_from_the_elements_in_mid_gap": {"about": "The guest comes from its element at 0 K, and any atom that it replaces returns to its own, so no compound limits their chemical potentials. The Fermi level is in the middle of HSE06's gap, and each method has its own lowest charge there. The elements have r²SCAN's structures and magnetic orders in each method, but for weak moments and moves worth under 0.05 eV, and any change that r²SCAN found in a larger supercell is added in each. Unless it's noted otherwise, the r²SCAN and rev-vdW-DF2 values are VASP's, shifted by our DFT code's difference from it on single points in r²SCAN. The HSE06 value comes from the same code and supercells as its levels, with no dispersion forces. The rev-vdW-DF2 value comes from single points in VASP on r²SCAN's structures and spins, at each charge within 0.5 eV of the lowest in r²SCAN. HSE06's and rev-vdW-DF2's formation energies haven't been checked against measurements. HSE06's value rests on elemental Ir, and a hybrid is poorly suited to a metal with partly filled d bands.", "r²SCAN": {"no_value": "It isn't settled in this method."}, "HSE06": {"program": "our DFT code", "charge": 1, "energy_eV": 3.79, "by_charge_with_fermi_level_at_valence_band_top_eV": {"+1": 2.23, "0": 4.75, "−1": 7.29}}, "rev-vdW-DF2": {"no_value": "It isn't settled in this method."}}, "explaining_quantities": {"about": "These are for the first supercell, and the charges that came out stable, except those whose energy is only an estimate. Each functional relaxes from the last one's structure, and stops once it's predicted to gain under 8 meV more (16 in r²SCAN, after its first step), so distances may be a few hundredths of an Å off its own minimum, or still the last one's. One k-point can split bonds that should be equal, by as much as 6% for a soft centre in a narrow gap, and so a splitting of that size doesn't show a real distortion. A guest's move off its site may be false too. Orbitals are Kohn–Sham ones at the supercell's one k-point, which misses the band edges, and count from that functional's own valence-band top with no correction for the cell's charge, so they aren't transition levels. The nearest atoms needn't all be bonded.", "host_band_edges_on_r²SCAN's_structure_with_the_mean_potentials_aligned": {"r²SCAN": {"valence_band_top_eV": 0.0, "conduction_band_bottom_eV": 2.61}, "HSE06": {"valence_band_top_eV": -0.48, "conduction_band_bottom_eV": 2.66}}, "host_static_permittivity_in_r²SCAN_principal_values": [9.8, 9.8, 10.4], "r²SCAN": {"moments_and_shares": "within VASP's atomic spheres", "nearest_atoms_of_the_replaced_atom_Å": {"Si": [1.89, 1.89, 1.89, 1.89]}, "by_charge": {"+1": {"is_settled": false, "nearest_atoms_Å": {"Si": [2.18, 2.18, 2.18, 2.19]}, "guest_off_its_site_Å": 0.07, "largest_move_of_a_host_atom_Å": 0.37, "the_cell's_moment_μB": 0, "highest_filled_orbital": {"eV": -0.27, "percent_on_the_guest": 2}, "lowest_empty_orbital": {"eV": 2.6, "percent_on_the_guest": 37}}, "0": {"is_settled": false, "nearest_atoms_Å": {"Si": [2.21, 2.21, 2.22, 2.24]}, "guest_off_its_site_Å": 0.41, "largest_move_of_a_host_atom_Å": 0.77, "percent_of_the_trapped_carrier_on_the_guest": 13}, "-1": {"is_settled": false, "nearest_atoms_Å": {"Si": [2.21, 2.21, 2.21, 2.29], "C": [2.73, 2.74, 2.74]}, "guest_off_its_site_Å": 0.52, "largest_move_of_a_host_atom_Å": 0.93, "the_cell's_moment_μB": 0, "highest_filled_orbital": {"eV": 1.66, "percent_on_the_guest": 8}, "lowest_empty_orbital": {"eV": 2.93, "percent_on_the_guest": 6}}}}, "HSE06": {"moments_and_shares": "Hirshfeld's and Voronoi's, in our DFT code", "nearest_atoms_of_the_replaced_atom_Å": {"Si": [1.89, 1.89, 1.89, 1.89]}, "by_charge": {"+1": {"nearest_atoms_Å": {"Si": [2.19, 2.19, 2.19, 2.2]}, "guest_off_its_site_Å": 0.08, "largest_move_of_a_host_atom_Å": 0.39, "the_cell's_moment_μB": 0, "highest_filled_orbital": {"eV": -0.29, "percent_on_the_guest": 1}, "lowest_empty_orbital": {"eV": 3.15, "percent_on_the_guest": 15}}, "0": {"nearest_atoms_Å": {"Si": [2.21, 2.21, 2.22, 2.24]}, "guest_off_its_site_Å": 0.43, "largest_move_of_a_host_atom_Å": 0.78, "the_cell's_moment_μB": 1, "moment_on_the_guest_μB": 0.05, "highest_filled_orbital": {"eV": 1.63, "percent_on_the_guest": 6}, "lowest_empty_orbital": {"eV": 2.88, "percent_on_the_guest": 7}}, "-1": {"nearest_atoms_Å": {"Si": [2.22, 2.22, 2.23, 2.27], "C": [2.7, 2.71, 2.72]}, "largest_move_of_a_host_atom_Å": 0.94, "the_cell's_moment_μB": 0, "highest_filled_orbital": {"eV": 1.8, "percent_on_the_guest": 3}, "lowest_empty_orbital": {"eV": 3.46, "percent_on_the_guest": 1}}}}, "DD-RSH-CAM": {"moments_and_shares": "Hirshfeld's and Voronoi's, in our DFT code", "nearest_atoms_of_the_replaced_atom_Å": {"Si": [1.89, 1.89, 1.89, 1.89]}, "by_charge": {"+1": {"nearest_atoms_Å": {"Si": [2.19, 2.19, 2.19, 2.2]}, "guest_off_its_site_Å": 0.08, "largest_move_of_a_host_atom_Å": 0.39, "the_cell's_moment_μB": 0, "highest_filled_orbital": {"eV": -0.3, "percent_on_the_guest": 1}, "lowest_empty_orbital": {"eV": 3.43, "percent_on_the_guest": 14}}, "-1": {"nearest_atoms_Å": {"Si": [2.22, 2.22, 2.22, 2.27], "C": [2.71, 2.72, 2.73]}, "guest_off_its_site_Å": 0.55, "largest_move_of_a_host_atom_Å": 0.93, "the_cell's_moment_μB": 0, "highest_filled_orbital": {"eV": 1.83, "percent_on_the_guest": 3}, "lowest_empty_orbital": {"eV": 3.68, "percent_on_the_guest": 1}}}}}, "structure": {"host": {"relaxed_in": "r²SCAN", "relaxed_by": "our DFT code", "cell": {"a": 3.078, "c": 10.077}, "sites": [["Si", "2a", 0, 0, 0], ["Si", "2b", "1/3", "2/3", 0.2501], ["C", "2a", 0, 0, 0.1874], ["C", "2b", "1/3", "2/3", 0.4381]], "starting_structure": "a calculated one from the Alexandria database"}, "defect_in_r²SCAN": {"supercell_vectors_Å": [[0.0, 0.0, 10.077], [9.233, 5.331, 0.0], [0.0, 10.662, 0.0]], "the_16_nearest_atoms_from_the_guest_by_charge_Å": {"+1, not settled": [["Si", 1.76, -1.02, 0.79], ["Si", -1.76, -1.02, 0.79], ["Si", 0.0, 2.04, 0.79], ["Si", 0.0, 0.0, -2.19], ["C", 1.58, 0.91, -2.5], ["C", -1.58, 0.91, -2.5], ["C", 0.0, -1.83, -2.5], ["C", 3.14, 0.0, 0.07], ["C", 1.57, 2.72, 0.07], ["C", 1.56, -2.72, 0.06], ["C", -1.58, 2.72, 0.06], ["C", -3.14, 0.0, 0.06], ["C", -1.57, -2.72, 0.06], ["Si", 0.0, 0.0, 3.19], ["C", 0.0, 1.82, 2.64], ["C", 1.57, -0.91, 2.64]], "0, not settled": [["Si", 0.34, 2.11, 0.54], ["Si", 2.0, -0.77, 0.54], ["Si", 0.35, 0.2, -2.18], ["Si", -1.84, -1.06, 0.73], ["C", -2.82, 0.24, -0.18], ["C", -1.2, -2.57, -0.18], ["C", -1.23, -0.71, 2.46], ["Si", 0.36, 0.2, 2.98], ["C", -1.22, 1.1, -2.7], ["C", 0.35, -1.61, -2.7], ["C", -1.23, 2.91, -0.14], ["C", 1.91, -2.52, -0.14], ["C", 0.35, 2.02, 2.43], ["C", 1.92, -0.71, 2.43], ["Si", -2.74, 1.99, 0.5], ["Si", 0.35, -3.37, 0.5]], "-1, not settled": [["Si", 0.41, 2.12, 0.49], ["Si", 2.04, -0.7, 0.49], ["Si", 0.42, 0.24, -2.16], ["Si", -1.87, -1.08, 0.75], ["C", -2.7, 0.32, -0.23], ["C", -1.07, -2.51, -0.23], ["C", -1.12, -0.65, 2.42], ["Si", 0.45, 0.26, 2.94], ["C", -1.12, 1.16, -2.74], ["C", 0.45, -1.55, -2.74], ["C", -1.13, 2.98, -0.18], ["C", 0.44, 2.07, 2.39], ["C", 2.01, -2.47, -0.18], ["C", 2.01, -0.66, 2.39], ["Si", -2.64, 2.05, 0.45], ["Si", 0.45, -3.31, 0.45]]}}}, "notes": {"on all the methods": ["Charges from +1 to −3 were calculated, in a supercell of 96 atoms whose images lie 10.1 Å apart. There, at one mean-value k-point, away from Γ, VASP relaxed 72 defect structures with PBEsol, and then, with r²SCAN, the best at each charge that the defect held. A relaxation stops, often at its first step in the second functional, once it is predicted to gain under 4 meV more in the first or 8 meV in the second (16 after its first step), and that gain is counted. One that runs out of steps may have up to 50 meV left. The size correction (after Kumagai and Oba) uses a static permittivity of 9.8 to 10.4 by axis. Of the structures in PBEsol, 28 began from random distortions on the reported site, at charges of +1, 0 and −1. Where PBEsol left other forms near the best there, the lowest few were relaxed in r²SCAN too. Last, two in PBEsol began from the best structure of a nearby charge. That stage found no clearly lower state that is counted. Each of two sites of C had its own search through the charges. The numbers here are for the site C1, on which the defect costs least in PBEsol at a charge of −1.", "The levels on the other site are only for information, and are from r²SCAN's energies in the first supercell, counted from HSE06's valence-band top. On C2 it costs 0.23 eV more in mid-gap, and has (+1/0) at 2.37 eV; (0/−1) unsettled at 2.89 eV.", "Only the nearest neighbours are listed, so longer bonds may be left out.", "An element's sites are numbered in the order in which the structure lists them.", "Every value leaves out spin–orbit coupling, which in r²SCAN hardly changes the host's gap. It is strong in the 5d shell of Ir, so any level or spin that involves that shell is less sure.", "The host was relaxed with its symmetry kept. On a coarser k-mesh that both codes took, VASP's gap with the supercell's PAW files differs from our DFT code's in HSE06 by +0.004 eV (+0.1%), and in DD-RSH-CAM by +0.027 eV (+0.8%).", "DD-RSH-CAM's share of exact exchange comes from the electronic permittivity in r²SCAN, and wasn't made self-consistent. Fitted to the screening in the random-phase approximation on r²SCAN's bands, its inverse range is 1.45 Å⁻¹.", "The search can still miss a lower structure. In 91 settled defects of a random sample, twelve further random starting structures at each charge that they held lowered the least energy at some Fermi level by over 0.1 eV in 11, in r²SCAN's first supercell. The median of those falls was 0.4 eV (17% of the gap), and the largest 1.9 eV. Counting unstable charges too, 27 of 424 states fell by over 0.1 eV. This record's values include no such further random structures.", "To scale any error here, 0.1 eV is 3.2% of this crystal's gap in HSE06. The tests and other runs of ours that the methods' notes cite mostly used earlier builds of the programs."], "on r²SCAN": ["Aligned by the mean electrostatic potential, HSE06's valence-band top lies 0.48 eV below r²SCAN's, and its conduction-band bottom 0.05 eV above r²SCAN's, whose gap is 2.61 eV with the supercell's settings. Unless it is said below, a deep level stays put while those edges move, so its depth changes by that edge's shift.", "With r²SCAN, VASP also relaxed the states that are stable or nearly so in a larger supercell, of 184 atoms whose images lie 13.0 Å apart, and corrected them likewise. That changed their energies by −0.08 eV at +1, +0.01 eV at 0, +0.02 eV at 0 with the electron trapped and +0.06 eV at −1. The results include those changes, while the structures are the first cell's. Any other charge takes the change of the nearest one that was repeated without a trapped carrier. Counting from the valence-band top, the first cell alone gave (+1/0) at 2.38 eV; (0/−1) unsettled at 2.82 eV. Not all of that is settled. A still larger cell might move (+1/0) by up to as much again, either way.", "The charges' crossing (+1/−1) lies 2.67 eV above the valence-band top.", "At a charge of −1, it has 4 Si at 2.21 to 2.29 Å, where C had 4 Si at 1.89 Å, and lies 0.5 Å off the site, and one Si atom has moved 0.9 Å away from the defect's site. At a charge of +1, it has 4 Si at 2.19 Å, where C had 4 Si at 1.89 Å. At a charge of 0 the defect has the localised electron. 28% of its orbital is on one Si, with 13% on one Ir nearby. The Si's 3 bonds to C, of 1.86 Å, hardly change, and its bond to Ir, of 2.18 Å, lengthens by 0.06 Å. The Si moves 0.40 Å relative to those neighbours.", "The following capture's numbers are only for information, and aren't settled, since the energy of one of its two charges isn't. At a charge of 0 the defect can capture a hole from the valence-band top, which frees 2.48 eV. The atoms then move, by 6.5 amu^½ Å in mass-weighted distance, and give 0.99 eV to phonons, so the emission peaks at 1.49 eV. That relaxation includes its change of −0.01 eV from the first supercell to the larger one in r²SCAN, since that cell changed the two charges' energies unequally. Of the first supercell's 1.00 eV, 0.09 eV is the correction for the cell's size, mostly for the ions' polarisation beyond it. The motion and its forces are only those within the cell. By the forces that set off that motion, the phonons' mean energy is 48 meV, and so the Huang–Rhys factor is 21. That makes the band 0.51 eV wide at half its height in the cold, and 0.60 eV at 300 K. The two states' parabolas cross 0.56 eV up, which is the classical barrier to capture without light. Any error in HSE06's gap passes into these energies.", "Where Ir has a partly filled d or f shell, its levels are less sure, since r²SCAN misplaces such a shell.", "At a charge of 0 the electron is loosely trapped. In our tests such ones came out up to 1.1 eV deeper than in HSE06, so that charge's energy and levels aren't settled. That charge may be the lowest in mid-gap, so the energy there isn't settled.", "These numbers aren't settled, and are only for information. The charges that came out stable are +1, 0 and −1. With the Fermi level at the valence-band top, the formation energy came out at 5.60 eV at a charge of 0. A localised carrier's energy is from an orbital of the distorted cell without it, and moves with its band edge from r²SCAN to HSE06. Counted from the valence-band top, the runs put the level (+1/0) at 2.48 eV and the level (0/−1) at 2.86 eV. In mid-gap the formation energy came out at 4.69 eV.", "The supercell's shape and volume were held, and the strain around this Ir reaches its images, so the formation energies may be too high or too low.", "HSE06 often makes so wide a gap too narrow, by a few tenths of an eV or, in the widest, by over 2 eV, so levels may lie further from one edge or both than is given, and one just inside the true gap may be missed. The edges' error also passes into the formation energies of charged states, and of those with a shallow or localised carrier.", "The chemical potentials rest on energies at 0 K in r²SCAN, by our DFT code, of the elements, the host and any competing phases, each relaxed within its symmetry and searched for lower magnetic states in small cells. Those phases were picked from lists of known and predicted crystals by earlier calculations and learned potentials' estimates, so one may have been missed. Unmeasured cells that seem to be only the host with a little of the guest weren't counted."], "on HSE06": ["Our DFT code then relaxed the perfect cell and four of the defect's structures in HSE06, on the same lattice. The perfect cell's atoms hardly moved. The valence-band top and the gap of 3.14 eV are HSE06's by our DFT code for the crystal's own cell, whose atoms were relaxed likewise, but on a k-mesh and with its symmetry kept. That hardly changed the gap.", "At each structure's end our DFT code searched for a lower electronic state, with the net spin free. The atoms were held in that search, so it can miss a state that is lower only once they have moved. For the states that count it found none more than 0.03 eV lower.", "With r²SCAN, VASP also relaxed the states that are stable or nearly so in a larger supercell, of 184 atoms whose images lie 13.0 Å apart, and corrected them likewise. That changed their energies by −0.08 eV at +1, +0.02 eV at 0 and +0.06 eV at −1. HSE06 wasn't run in that cell, and its energies at those charges are given the same changes. A still larger cell might move a level by up to as much again, either way. Any other charge takes the change of the nearest one that was repeated without a trapped carrier. Where its own electron is spread and not trapped, that state takes the change of the one without it.", "Counting from the valence-band top, the study from r²SCAN's energies, in the same gap, has (+1/0) at 2.48 eV; (0/−1) unsettled at 2.86 eV. That study's energy at a charge of 0 isn't plain r²SCAN's, whose self-interaction tends to spread a carrier. The trapped electron's energy is taken from its orbital, as calculated in the same structure without that carrier. Not all of that study's levels are settled.", "At a charge of −1, it has 4 Si at 2.22 to 2.27 Å and 2 C at 2.71 Å, where C had 4 Si at 1.89 Å, and lies 0.6 Å off the site, and one Si atom has moved 0.9 Å away from the defect's site. At a charge of 0, with one unpaired electron, it has 4 Si at 2.21 to 2.24 Å, where C had 4 Si at 1.89 Å, and lies 0.4 Å off the site, and one Si atom has moved 0.8 Å away from the defect's site. At a charge of +1, it has 4 Si at 2.20 Å, where C had 4 Si at 1.89 Å.", "The defect's own relaxation in HSE06 gained 0.01 eV at +1, 0.01 eV at 0 and 0.02 eV at −1. With self-interaction taken out, the study in r²SCAN traps an electron 0.66 eV from the conduction-band bottom, at a charge of 0. Methods can differ by half an eV or more on such a carrier, even on one structure.", "Of that relaxation, 0.07 eV is the correction for the cell's size, mostly for the ions' polarisation beyond it. The motion and its forces are only those within the cell. By the forces that set off that motion, the phonons' mean energy is 49 meV. That makes the band 0.49 eV wide at half its height in the cold, and 0.57 eV at 300 K. The two states' parabolas cross 0.76 eV up, which is the classical barrier to capture without light. Any error in HSE06's gap passes into these energies. Stiff modes rule the phonons' mean energy, and far softer ones the atoms' motion, so that Huang–Rhys factor can't be trusted. This isn't the light of a transition within Ir's own d or f shells, which wasn't calculated. This hybrid's light, as it's calculated here, wasn't checked against measurement.", "Where Ir has a partly filled d or f shell, its levels are less sure, since its starting structures and spins come from semilocal functionals, and a hybrid too can misplace such a shell.", "The charge 0 is stable by only 0.01 eV, which is within this method's error, so it may not be stable at all. HSE06 often makes so wide a gap too narrow, by a few tenths of an eV or, in the widest, by over 2 eV, so levels may lie further from one edge or both than is given, and one just inside the true gap may be missed."], "on DD-RSH-CAM": ["Our DFT code then relaxed the perfect cell and four of the defect's structures in DD-RSH-CAM, on the same lattice. The perfect cell's atoms hardly moved. The valence-band top and the gap of 3.34 eV are DD-RSH-CAM's by our DFT code for the crystal's own cell, whose atoms were relaxed likewise, but on a k-mesh and with its symmetry kept. That hardly changed the gap. DD-RSH-CAM's share of exact exchange falls from 100% at short range to 15% at long range, which is the inverse of the crystal's electronic permittivity, and is half way between at 0.3 Å.", "At each structure's end our DFT code searched for a lower electronic state, with the net spin free. The atoms were held in that search, so it can miss a state that is lower only once they have moved. For the states that count it found none more than 0.03 eV lower.", "With r²SCAN, VASP also relaxed the states that are stable or nearly so in a larger supercell, of 184 atoms whose images lie 13.0 Å apart, and corrected them likewise. That changed their energies by −0.08 eV at +1, +0.02 eV at 0 and +0.06 eV at −1. DD-RSH-CAM wasn't run in that cell, and its energies at those charges are given the same changes. A still larger cell might move a level by up to as much again, either way. Any other charge takes the change of the nearest one that was repeated without a trapped carrier. Where its own electron is spread and not trapped, that state takes the change of the one without it.", "As the Fermi level rises through the gap, the defect's charge goes from +1 to −1. (+1/−1) lies 2.69 eV above the valence-band top and 0.65 eV below the conduction-band bottom. It takes more than one electron at once, but there the charge 0 lies 0.00 eV higher, so near that a negative U isn't shown.", "Counting from the valence-band top, the study from r²SCAN's energies, in HSE06's gap of 3.1 eV, has (+1/0) at 2.48 eV; (0/−1) unsettled at 2.86 eV. That puts (+1/0) 0.66 eV below HSE06's conduction-band bottom. That study's energy at a charge of 0 isn't plain r²SCAN's, whose self-interaction tends to spread a carrier. The trapped electron's energy is taken from its orbital, as calculated in the same structure without that carrier. Not all of that study's levels are settled.", "At a charge of −1, it has 4 Si at 2.22 to 2.27 Å and 1 C at 2.71 Å, where C had 4 Si at 1.89 Å, and lies 0.6 Å off the site, and one Si atom has moved 0.9 Å away from the defect's site. At a charge of +1, it has 4 Si at 2.19 Å, where C had 4 Si at 1.89 Å.", "The defect's own relaxation in DD-RSH-CAM gained 0.01 eV at +1, 0.01 eV at 0 and 0.02 eV at −1. With self-interaction taken out, the study in r²SCAN traps an electron 0.66 eV from the conduction-band bottom, at a charge of 0. Methods can differ by half an eV or more on such a carrier, even on one structure.", "The following capture's numbers are only for information, and aren't settled, since one of its two states isn't counted as stable. At a charge of −1 the defect can capture a hole from the valence-band top, which frees 2.69 eV. The atoms then move, by 2.0 amu^½ Å in mass-weighted distance, and give 0.42 eV to phonons, so the emission peaks at 2.27 eV. Of that relaxation, 0.08 eV is the correction for the cell's size, mostly for the ions' polarisation beyond it. The motion and its forces are only those within the cell. By the forces that set off that motion, the phonons' mean energy is 78 meV, and so the Huang–Rhys factor is 5.4. That makes the band 0.43 eV wide at half its height in the cold, and 0.45 eV at 300 K. The two states' parabolas cross 3.0 eV up, which is the classical barrier to capture without light. Any error in DD-RSH-CAM's gap passes into these energies. This capture is at the level (0/−1), 2.69 eV above the valence-band top and 0.65 eV below the conduction-band bottom. That isn't among the levels above, since the state at a charge of 0 misses being stable by 0.00 eV where it comes nearest. In that state, with one unpaired electron, it has 4 Si at 2.21 Å, where C had 4 Si at 1.89 Å, and lies 0.4 Å off the site, and one Si atom has moved 0.8 Å away from the defect's site.", "Where Ir has a partly filled d or f shell, its levels are less sure, since its starting structures and spins come from semilocal functionals, and a hybrid too can misplace such a shell."]}, "run_times": ["HSE06 single point, with a search for lower states, in our DFT code (96 atoms): 147 s on 8 vCPUs (AMD EPYC).", "HSE06 relaxation, with a search for lower states, in our DFT code (96 atoms): 65 s on 8 vCPUs (AMD EPYC).", "HSE06 band edges of the host in our DFT code, 2 runs (8 atoms): 6 to 9 s each on 16 vCPUs (AMD EPYC).", "HSE06 relaxation of the host's own cell in our DFT code (8 atoms): 11 s on 8 vCPUs (AMD EPYC).", "HSE06 relaxation, with a search for lower states, in our DFT code, 4 runs (96 atoms): 16 to 21 s each on one H200.", "DD-RSH-CAM single point, with a search for lower states, in our DFT code (96 atoms): 237 s on 8 vCPUs (AMD EPYC).", "DD-RSH-CAM relaxation, with a search for lower states, in our DFT code (96 atoms): 75 s on 8 vCPUs (AMD EPYC).", "DD-RSH-CAM band edges of the host in our DFT code, 2 runs (8 atoms): 7 to 9 s each on 16 vCPUs (AMD EPYC).", "DD-RSH-CAM relaxation of the host's own cell in our DFT code (8 atoms): 19 s on 8 vCPUs (AMD EPYC).", "DD-RSH-CAM relaxation, with a search for lower states, in our DFT code, 4 runs (96 atoms): 25 to 30 s each on one H200.", "HSE06 single point, with a search for lower states, in our DFT code (96 atoms): 11 s on one H200.", "DD-RSH-CAM single point, with a search for lower states, in our DFT code (96 atoms): 39 s on one H200.", "HSE06 single point of a reference in our DFT code, 2 runs (1 to 4 atoms): 13 to 16 s each on 8 vCPUs (AMD EPYC).", "r²SCAN single point, with a search for lower states, in our DFT code, 4 runs (96 atoms): 34 to 53 s each on 8 vCPUs (AMD EPYC).", "r²SCAN single point of a reference in our DFT code, 2 runs (1 to 4 atoms): 4 to 5 s each on 8 vCPUs (AMD EPYC)."]}